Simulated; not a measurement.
{"formula": "NpOSe", "space_group": "P4/nmm", "property": "magnetic ordering temperature, exchange couplings and magnons", "method": {"name": "r²SCAN linear response, with a classical Monte Carlo", "program": "The DFT code and UppASD 6.0.2", "known_error": "Our tests had too few crystals with such spins to give its error, but a weak ferromagnet's temperature can be over ten times too high."}, "notes": ["These values belong to the calculated collinear order, which may well not be the real one, and another order would have others.", "The spins are turned slightly, with all the electrons free to relax, and the energy is mapped on E = −Σ J e·e over pairs of unit vectors, so a positive J favours parallel spins.", "The response is on a k-mesh of 1,000 points, with 72 empty bands and a smearing of 0.1 eV.", "The Curie–Weiss temperature is much rougher than an ordering temperature, and can have the wrong sign where couplings compete.", "The remaining notes are on the crystal's structure and ground state.", "A partly filled 5f shell has several states in r²SCAN, and a calculation can end in one that is up to 0.1 eV per atom above the lowest, with another gap and another ranking of the magnetic orders.", "The ground state's moments on neptunium are the spins alone, without the orbital moments that spin–orbit coupling brings. The real moments on neptunium, and their order, may be quite different, or they may vanish.", "r²SCAN puts the filled 5f levels of neptunium too high and the empty ones too low, which can close a gap, and then makes its magnetic order unreliable.", "Without a U, r²SCAN can turn an insulating oxide or halide with moments into a metal.", "r²SCAN can give a metal moments that are too large, or that the real one lacks, and can choose the wrong order."], "caution": "Some of these results are doubtful; see the notes after them.", "values": {"curie_temperature_K": null}, "structure": {"origin_choice": 2, "cell": {"a": 3.887, "c": 7.033}, "sites": [["Np", "2c", 0.25, 0.25, 0.1836], ["O", "2a", 0.75, 0.25, 0], ["Se", "2c", 0.25, 0.25, 0.6341]], "relaxed_in": "r²SCAN", "starting_structure": "a measured one from the Crystallography Open Database"}, "ground_state": {"method": "r²SCAN", "program": "dft", "energy_above_hull_meV_per_atom": 0, "magnetic_order": "ferromagnetic", "kind_of_order_is_decided_in_this_method": false}, "notes_on_the_results": {"notes": ["Because of the f moments of Np, none of the figures below is given as a value.", "An oxide or a halide without a gap is often a false metal, whose couplings can be far from the real crystal's.", "In this calculation it is a metal. Its spins are Np 3.00 μB, with what they induce around them. The moment on Se (0.13 μB) counts as induced, and not as a spin. Spin–orbit coupling is left out, and the functional describes the f moments of Np badly, so what follows may be far from the truth.", "The chief couplings in meV, each with the first atom's number of such neighbours: Np–Np +0.85 (4 at 3.77 Å), +5.58 (4 at 3.89 Å), +1.20 (4 at 5.23 Å), +1.16 (4 at 5.50 Å), +0.13 (4 at 6.67 Å), +0.08 (4 at 6.67 Å), +0.33 (4 at 7.77 Å).", "All of one atom's couplings add up to: Np +39.0 meV. The model fades them out between 7 and 14 Å, and each sum is of the faded ones, though the chief couplings are given whole.", "In the model this order is stable against every small turn, so no spiral, canting or other order lies lower.", "In a classical Monte Carlo (UppASD) it orders at 120 K, against 151 K in mean field. The Curie–Weiss temperature is +151 K.", "Magnons, by UppASD's linear spin-wave theory without anisotropy: their band is 38 meV wide, and the stiffness D of ħω = Dq² is 84 meV Å², the geometric mean of three principal values that run from 37 to 130. That is an exchange stiffness A of 1.9 pJ/m. The higher magnons would be broadened by the electrons' spin flips.", "The remaining notes are on the crystal's structure and ground state.", "The magnetic order is undecided, since the lowest states are too close to rank with confidence.", "A distortion to a lower symmetry strains the crystal by up to 0.3% and shifts atoms by up to 0.02 Å, which is averaged out in the structure that is given."]}, "run_times": {"this_property": ["r²SCAN single point (6 atoms, 144 k-points, spin-polarised, light settings): 21 s on 4 vCPUs (AMD EPYC).", "r²SCAN single point with exchange couplings (6 atoms, 1,000 k-points, spin-polarised): 13 min on 16 vCPUs (AMD EPYC).", "UppASD, classical Heisenberg Monte Carlo temperature scan with the model's ground state and spin waves (2 spins and 202 couplings per cell, supercells of some thousands of spins): 29 s on 16 vCPUs (AMD EPYC).", "Together these used 3.6 vCPU-hours."]}}